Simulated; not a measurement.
{"formula": "NbV2Pd6", "space_group": "C2/m", "property": "magnetic ground state among collinear orders", "method": {"name": "r²SCAN", "program": "dft", "known_error": "On metals of V to Ni other than oxides and halides in our tests, it told rightly whether a magnet has a net moment or is an antiferromagnet in 82 of 96, made strong magnets' net moments 14% too large on average, and gave moments to 13 of 22 that have no magnetic order. Its competing phases and elements may have used any of our builds. Put on one zero, their energies agreed within 0.13 meV per atom in nine of ten, but about one magnetic run in fifty ended in another state."}, "notes": ["The moments are spins alone, and a site's is that within a sphere whose radius is about 0.4 of its atom's shortest bond.", "A label such as Pd2 counts that element's sites, in the structure's order.", "Plain r²SCAN's moments in the antiferromagnetic metals that we tested were about right where the measured ones are large, but 1 to 2 μB too high where those are about 2 μB or less. Plain r²SCAN also gives moments, small or large, to many metals that have no magnetic order."], "caution": "Some of these results are doubtful; see the notes after them.", "values": {"magnetic_order": "antiferromagnetic", "kind_of_order_is_decided_in_this_method": true, "net_moment_μB_per_formula_unit": 0.0, "site_moments_μB": {"Nb": [0.14, -0.14], "V": [1.74, -1.74], "Pd2": [0.04, -0.04]}, "list_of_orders": [{"order": "the ground state's order (spins opposed in all of the V–V pairs at 3.28 Å, none at 4.65 Å, all at 4.70 Å and none at 4.72 Å)", "energy_meV_per_magnetic_atom": -25}, {"order": "spins opposed in half of the V–V pairs at 3.28 Å, all at 4.65 Å, half at 4.70 Å and none at 4.72 Å", "energy_meV_per_magnetic_atom": -16.3}, {"order": "spins opposed in all of the V–V pairs at 3.28 Å, all at 4.65 Å, all at 4.70 Å and none at 4.72 Å", "energy_meV_per_magnetic_atom": -12.1}, {"order": "spins opposed in all of the V–V pairs at 3.28 Å, all at 4.65 Å, none at 4.70 Å and all at 4.72 Å", "energy_meV_per_magnetic_atom": -12.1}, {"order": "parallel spins", "energy_meV_per_magnetic_atom": 0}]}, "structure": {"cell": {"a": 4.786, "b": 13.797, "c": 4.734, "beta": 119.4}, "sites": [["Nb", "2a", 0, 0, 0], ["V", "4h", 0, 0.1683, 0.5], ["Pd", "4i", 0.3227, 0, 0.6621], ["Pd", "8j", 0.1653, 0.333, 0.8353]], "relaxed_in": "r²SCAN", "starting_structure": "a calculated one from the Alexandria database"}, "ground_state": {"method": "r²SCAN", "program": "dft", "energy_above_hull_meV_per_atom": 63}, "notes_on_the_results": {"notes": ["By their coarse meshes of k-points, the list's energies can be several meV off.", "Spins are opposed in all of the V–V pairs at 3.29 Å and in none at 4.64 Å. The spins form alternating (100) layers, 2.1 Å apart.", "This is the lowest state found from 13 collinear starts. The list's distances and energies, per V, are from rougher runs with fewer k-points, on the structure relaxed from parallel spins. With the two compared states relaxed and with the full k-points, this state lies 27 meV per V below parallel spins. The list leaves out further states, from −11.1 up."]}}